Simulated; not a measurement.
{"formula": "MgF2", "space_group": "P4_2/mnm", "property": "a first look at the phonon spectrum and its stability", "method": {"name": "harmonic phonons in a learned potential, starting from the crystal as relaxed in r²SCAN", "program": "the learned potential PET-OMAD", "settings": {"potential": "PET-OMAD"}, "run_in": "PET-OMAD", "by_quantity": ["highest phonon at Γ without LO–TO splitting: PET-OMAD, harmonic, on a structure that the potential relaxed and DFT didn't"], "in_general": "The potential, and not DFT, relaxes the crystal. Force constants come from moving each atom in a supercell. A potential has no electric fields or spins, so the LO–TO splitting is missing. In PET-MAD, 14 of 217 non-magnetic crystals known at room temperature have imaginary modes, and nine in ten of the stable ones' entropies lie within 8% of measured ones (CRC Handbook; Robie and Hemingway, 1995). The potential gives the forces, and no DFT is run. Our own scripts relax the crystal, and find the force constants and frequencies at the calculated wavevectors. phonopy interpolates, and the scripts sum over its modes."}, "notes": ["Dispersion: every mode's frequency in cm⁻¹ along three lines from Γ, in the reciprocal axes of the conventional cell, up to the wave that doubles the primitive cell. A point with * is interpolated."], "caution": "Some of these results are doubtful; see the notes after them.", "structure": {"cell": {"a": 4.622, "c": 3.047}, "sites": [["Mg", "2a", 0, 0, 0], ["F", "4f", 0.3029, 0.3029, 0]], "relaxed_in": "r²SCAN", "starting_structure": "a measured one from the Crystallography Open Database"}, "values": {"has_no_imaginary_phonon_by_a_learned_potential": false, "lowest_optical_phonon_at_Γ_(negative_if_imaginary)_by_a_learned_potential_in_cm⁻¹": -28, "highest_phonon_at_Γ_without_the_LO_shift_by_a_learned_potential_in_cm⁻¹": 500, "lowest_phonon_among_the_waves_that_double_the_cell_(negative_if_imaginary)_by_a_learned_potential_in_cm⁻¹": 83, "most_imaginary_phonon_(negative_or_0_if_there_is_none)_by_a_learned_potential_in_cm⁻¹": -28, "top_of_the_phonon_spectrum_by_a_learned_potential_in_cm⁻¹": 591, "mean_phonon_frequency_by_a_learned_potential_in_cm⁻¹": null, "ratio_of_the_lowest_phonon_gap's_upper_edge_to_its_lower_(1_if_there_is_no_gap)_by_a_learned_potential": null, "zero-point_energy_by_a_learned_potential_in_meV_per_atom": null, "vibrational_entropy_at_298_K_by_a_learned_potential_in_J/(K·mol_of_atoms)": null, "harmonic_heat_capacity_at_298_K_by_a_learned_potential_in_J/(K·mol_of_atoms)": null}, "notes_on_the_results": {"notes": ["Harmonic phonons in the learned potential PET-OMAD, which learned PBEsol, from moving each atom in a supercell at least 13 Å across. The potential itself relaxed the crystal, to 10.99 Å³ per atom, and every value here is for that structure, which DFT didn't relax. The potential has no electric fields, so a polar insulator's LO–TO splitting is missing, and the top of its spectrum may be too low.", "Stability: there are imaginary modes at 1 of the 11 wavevectors that were calculated. The lowest mode is 28i cm⁻¹ at Γ. It has 100% of its kinetic energy on F, and moves the atoms mostly perpendicular to c. F moves furthest. So in this potential the crystal would distort at 0 K. A potential can invent such a mode, and only DFT can settle it.", "At Γ the optical modes are at 28i, 195, 227 (×2), 267, 289 (×2), 397 (×2), 398, 401, 423, 448 (×2) and 500 cm⁻¹. The whole spectrum's top is 591 cm⁻¹.", "On the zone's boundary, where a wave doubles the cell, the lowest mode at each point is 83 cm⁻¹ at A, 105 cm⁻¹ at M, 126 cm⁻¹ at X, 153 cm⁻¹ at R and 184 cm⁻¹ at Z.", "The following don't count as values, since they need every mode to be real. With every imaginary mode taken as a real one of the same size, the sums over the zone give a mean frequency of 313 cm⁻¹, a zero-point energy of 58.2 meV per atom, and at 298 K an entropy of 19.8 and a heat capacity of 20.3 J/(K·mol of atoms).", "Along (ζ, 0, 0), ζ = 0: 28i, 0 (×3), 195, 227 (×2), 267, 289 (×2), 397 (×2), 398, 401, 423, 448 (×2), 500; ζ = 1/8*: 28, 28, 48, 55, 191, 232, 244, 263, 290, 291, 377, 391, 401, 409, 423, 450, 469, 509; ζ = 1/4*: 62, 73, 91, 109, 181, 239, 252, 264, 290, 293, 357, 376, 401, 415, 422, 454, 515, 531; ζ = 3/8*: 99, 107, 121, 161, 162, 234, 244, 266, 292, 294, 342, 357, 405, 418, 425, 450, 554, 555; ζ = 1/2: 126 (×2), 134 (×2), 204 (×2), 254 (×2), 293 (×2), 342 (×2), 412 (×2), 439 (×2), 567 (×2).", "Along (ζ, ζ, 0), ζ = 0: as above; ζ = 1/8*: 23, 40, 49, 95, 188, 223, 259, 260, 290, 291, 361, 400, 405, 408, 423, 448, 489, 514; ζ = 1/4*: 56, 85, 104, 159, 171, 213, 241, 244, 290, 294, 342, 402, 420, 421, 422, 454, 514, 559; ζ = 3/8*: 89, 125, 149, 151, 152, 194, 198, 217, 291, 293, 378, 408, 415, 431, 439, 470, 497, 552; ζ = 1/2: 105 (×2), 142 (×2), 186 (×2), 188 (×2), 291 (×2), 411 (×2), 434 (×2), 479 (×2), 479 (×2).", "Along (0, 0, ζ), ζ = 0: as above; ζ = 1/8*: 50, 74 (×2), 125, 222 (×2), 230, 262, 304 (×2), 386 (×2), 402, 421, 445 (×2), 493, 498; ζ = 1/4: 95, 112 (×2), 205 (×2), 206, 245, 307, 321 (×2), 366 (×2), 408, 418, 433 (×2), 491, 586; ζ = 3/8*: 138, 155 (×2), 190 (×2), 220, 275, 292 (×2), 371, 377 (×2), 413, 416, 423 (×2), 490, 569; ζ = 1/2: 184 (×2), 188 (×2), 219 (×2), 241 (×2), 352 (×2), 386 (×2), 418 (×2), 422 (×2), 512 (×2)."], "on_the_method": {"caveats": ["Stability: there are imaginary modes at 1 of the 11 wavevectors that were calculated.", "The following don't count as values, since they need every mode to be real. With every imaginary mode taken as a real one of the same size, the sums over the zone give a mean frequency of 313 cm⁻¹, a zero-point energy of 58.2 meV per atom, and at 298 K an entropy of 19.8 and a heat capacity of 20.3 J/(K·mol of atoms)."]}}, "run_times": {"this_calculation": ["The learned potential PET-OMAD, relaxation, and finite-displacement phonons in a supercell (192 atoms, 36 displacements): 31 s on 4 vCPUs (AMD EPYC).", "phonopy, phonon spectrum and thermal properties from given force constants (6 atoms): 2 s on 4 vCPUs (AMD EPYC).", "phonopy, phonon dispersion from given force constants (6 atoms): 1 s on 4 vCPUs (AMD EPYC).", "Together these used 2.3 vCPU-minutes."]}}